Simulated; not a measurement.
{"molecule": "MnO3", "what": "How manganese trioxide ionises, takes up an electron and breaks into ions, in the gas", "formula": "MnO3", "about": "Each species is calculated as one molecule in vacuum, in its lowest form found. Molecules are chosen to fill series, and some have never been made.", "series": ["The ions of MO3, in the gas", "The ions of MnOₙ, in the gas", "Ions by the loss of O from MO3, in the gas", "Ions by the loss of O from MnOₙ, in the gas"], "method": {"program": "PySCF 2.15.1, with density fitting. Our own code converges most of its orbitals, by direct minimisation, moves the atoms, and does some of its sums in a faster order.", "structures": "Relaxed in ωB97X-D3(BJ) and def2-TZVP (def2-SVP on C and H past 12 atoms), with core potentials beyond Kr, and with diffuse s and p functions for an anion. Differences of its forces gave the harmonic vibrations. Hirshfeld's charges and spins rest on spherical, spin-restricted Hartree–Fock atoms in their ground configurations, with fractional fillings.", "search": "A neutral's shapes, conformers and spins were searched with the learned potential OrbMol-v2, and then with DFT. Each ion was relaxed in its likely spins, first in def2-SVP, from the neutral's structure, from forms that the potential proposed and, with up to 8 atoms, from stretched and bent ones. It's the lowest form that any start reached, even if its bonds changed. Other isomers weren't searched for, and may lie lower.", "energies": "Differences of single points on those structures, with all electrons and scalar relativity (X2C), in x2c-TZVPPall with diffuse s, p and d functions (on H, x2c-TZVPall with a diffuse s). Each electronic state is the lowest found in ωB97X-D3(BJ), and the other methods start from it. Open shells are unrestricted, and so is a singlet where that was found to lower it. The main method is ωB97M-V, whose VV10 term is added after convergence, and B2GP-PLYP is a double hybrid. Each species has the spin that is lowest in ωB97M-V, unless all three other functionals put another lower. PBE0, and r²SCAN more so, tend to spread a hole or an extra electron too widely, which makes such ions too stable. An anion counts only if it holds its electron, in ωB97M-V and at its own structure, since the energy of one that doesn't depends on the basis.", "CCSD(T)": "On BHandHLYP's determinant of the same state, in x2c-QZVPPall with diffuse s to f functions (on H, x2c-TZVPPall with diffuse s and p). The empty orbitals are cut to the natural ones with fillings over about 10⁻⁴, and MP2 adds the rest. The valence is correlated, with the outer core of groups 1 to 12 and the filled d shell of groups 13 and 14. It isn't extrapolated to a complete basis.", "shared_terms": "Every method's value includes the same spin–orbit shift, from two-component X2C with Boettger's screening, in a split-valence basis, with 30% exact and 70% non-collinear Slater exchange, whose spin part is scaled where a transition metal's spin would otherwise change. In tests that scaling itself lowered a state by up to 0.14 eV (2% of an ionisation energy), and which states had it isn't recorded. The shift can also miss much of a degenerate level's lowering, which matters most in small radicals of heavy metals. Adiabatic values and thresholds are for 0 K, with the same unscaled zero-point energies. Vertical ones have none. An affinity is positive where the anion lies below the neutral."}, "checks_against_measurements": ["On 24 measured vertical ionisation energies of transition metals' compounds (d⁰ and d¹⁰ halides and oxides, metallocenes and two carbonyls), ωB97M-V is off by a mean of 0.22 eV (2.3%), which passes the limit of 5% that was set beforehand, as do its trends. Its mean signed error is -0.7%, and its largest is 0.64 eV. Its differences between related molecules are 32% off, and 27 of the 30 that are clearly not zero have the right sign. The other methods' mean errors are PBE0-D3(BJ) 3.5% on 24, r²SCAN-D4 4.2% on 24, B2GP-PLYP-D3(BJ) 4.2% on 24, CCSD(T) 1.6% on 16.", "On 23 measured adiabatic ionisation energies of transition metals' compounds (small oxides, carbonyls, Cp compounds and three monofluorides), ωB97M-V is off by a mean of 0.22 eV (2.9%), which passes the limit of 5% that was set beforehand, as do its trends. It had no case like this one, so this counts as unchecked.", "On 36 measured adiabatic electron affinities of transition metals' compounds (mostly oxides and carbonyls, with only two halides), ωB97M-V is off by a mean of 0.20 eV (9.8%), which passes the limit of 12% that was set beforehand, as do its trends. It had no case like this one, so this counts as unchecked.", "On 14 measured vertical detachment energies (two thirds of them of metal halides' closed-shell anions), ωB97M-V is off by a mean of 0.13 eV (2.7%), but that is too few to judge. It gave no value for 1 more. Its mean signed error is -2.0%, and its largest is 0.22 eV. Its differences between related molecules are 17% off, and 5 of the 5 that are clearly not zero have the right sign. The other methods' mean errors are PBE0-D3(BJ) 11.1% on 14, r²SCAN-D4 15.0% on 14, B2GP-PLYP-D3(BJ) 5.4% on 14, CCSD(T) 1.2% on 14.", "On 16 measured thresholds of dissociative ionisation (of halomethanes, three hydrides and three carbonyls), ωB97M-V is off by a mean of 0.25 eV (2.1%), which passes the limit of 3% that was set beforehand, as do its trends. It had no case like this one, so this counts as unchecked.", "Vertical affinities and the other thresholds have no check of their own."], "check_of_the_search": "120 of these molecules, of up to 25 atoms, were drawn at random and calculated again from other starts, with twice the search. Of 63 main-group ones, 59 kept their ionisation energies and adiabatic affinity within 0.05 eV (about 0.5% of an ionisation energy), and in 1 a value changed by over 0.2 eV or only one search found the ion. Of 57 with a transition metal, 54 kept their ionisation energies and adiabatic affinity within 0.05 eV (about 0.5% of an ionisation energy), and in none a value changed by over 0.2 eV or only one search found the ion.", "check_in_a_second_code": "Psi4 1.11 repeated ωB97M-V's single points for 56 small molecules drawn at random, from its own first guess and with no search for the electronic state. Of 99 adiabatic ionisation energies and affinities, 88 agree within 0.02 eV (about 0.2% of an ionisation energy, or 1% of an affinity), and 9 differ by over 0.1 eV. In 8 of those Psi4's total energies are the higher, as they would be if it stopped in a higher state. The median difference is 0.3 meV. ", "doubts": ["Some of these results are doubtful; see the notes after them."], "ionisation": {"vertical_ionisation_energy": {"eV": {"ωB97M-V": 12.32, "PBE0-D3(BJ)": 12.31, "r²SCAN-D4": 11.84, "B2GP-PLYP-D3(BJ)": 16.56, "CCSD(T)": 12.03}, "agreement": "They agree on its sign, and span 4.72 eV (38% of ωB97M-V's).", "of_which_eV": {"spin–orbit": 0.0}}, "adiabatic_ionisation_energy": {"the_ion_is": "rearranged", "eV": {"ωB97M-V": 10.16, "PBE0-D3(BJ)": 10.18, "r²SCAN-D4": 11.29, "B2GP-PLYP-D3(BJ)": 14.01, "CCSD(T)": 11.48}, "agreement": "They agree on its sign, and span 3.85 eV (38% of ωB97M-V's).", "of_which_eV": {"zero-point": -0.04, "spin–orbit": 0.0}}, "the_ion's_relaxation_from_the_neutral's_structure_in_ωB97M-V_eV": -2.12, "the_orbital_that_is_emptied_in_ωB97M-V": {"percent_on": {"Mn 3d": 59, "O 2p": 29, "Mn 4s": 10}, "rms_radius_Å": 1.2, "note": "One of the two states is a broken-symmetry singlet, which can make this orbital too local.", "without_that_electron_it_is_a": "singlet"}, "notes": ["MnO3⁺ has 1 new O–O contact at a bonding distance (1.25 Å).", "A spectrum is unlikely to show the adiabatic value, since that form is so unlike the neutral, and a barrier may lie between them.", "In the search's def2-SVP, the lowest form with the neutral's bonds is a singlet 2.2 eV higher, which may not be a minimum."]}, "attachment": {"vertical_electron_affinity": {"eV": {"ωB97M-V": 3.76, "PBE0-D3(BJ)": 3.4, "r²SCAN-D4": 3.11, "B2GP-PLYP-D3(BJ)": 2.55, "CCSD(T)": 3.68}, "agreement": "They agree on its sign, and span 1.21 eV (32% of ωB97M-V's).", "of_which_eV": {"spin–orbit": 0.0}}, "adiabatic_electron_affinity": {"eV": {"ωB97M-V": 3.81, "PBE0-D3(BJ)": 3.45, "r²SCAN-D4": 3.22, "B2GP-PLYP-D3(BJ)": 2.8, "CCSD(T)": 3.85}, "agreement": "They agree on its sign, and span 1.05 eV (28% of ωB97M-V's).", "of_which_eV": {"zero-point": -0.01, "spin–orbit": 0.0}}, "anion's_vertical_detachment_energy": {"eV": {"ωB97M-V": 3.88, "PBE0-D3(BJ)": 3.49, "r²SCAN-D4": 3.22, "B2GP-PLYP-D3(BJ)": 5.88, "CCSD(T)": 3.86}, "agreement": "They agree on its sign, and span 2.66 eV (69% of ωB97M-V's).", "of_which_eV": {"spin–orbit": 0.0}}, "the_ion's_relaxation_from_the_neutral's_structure_in_ωB97M-V_eV": -0.06, "the_extra_electron's_orbital_in_the_relaxed_anion_in_ωB97M-V": {"percent_on": {"Mn 3d": 73, "O 2p": 13, "Mn 4s": 13}, "rms_radius_Å": 1.1, "without_that_electron_it_is_a": "doublet"}}, "breaking": {"a_threshold_is": "The least energy that an electron has to bring, for two parts at rest in their lowest forms. An ion can appear later than that, since no barrier or rate of breaking is calculated, and attachment happens only at the molecule's resonances, which aren't calculated either. A negative threshold means that the step gives out energy. To break a bond into neutrals or an ion pair, an electron usually has to excite the molecule first, which can take several eV more than the energy given. Only the breaks that are listed were calculated, and another, such as one within a ligand or the loss of H2 or HX, may need less.", "breaks": [{"parts": [{"species": "MnO2", "name": "manganese dioxide", "spins": {"MnO2": "quartet", "MnO2⁺": "triplet", "MnO2⁻": "quintet"}, "in_ωB97M-V_eV": {"adiabatic ionisation energy": 10.29, "adiabatic electron affinity": 2.54}}, {"species": "O", "name": "oxygen atom", "spins": {"O": "triplet", "O⁺": "quartet", "O⁻": "doublet"}, "in_ωB97M-V_eV": {"adiabatic ionisation energy": 13.79, "adiabatic electron affinity": 1.47}}], "thresholds": [{"bond dissociation energy at 0 K": "MnO3 → MnO2 + O", "eV": {"ωB97M-V": 3.48, "PBE0-D3(BJ)": 3.49, "r²SCAN-D4": 4.48, "B2GP-PLYP-D3(BJ)": 6.39, "CCSD(T)": 4.12}, "agreement": "They agree on its sign, and span 2.91 eV (84% of ωB97M-V's).", "of_which_eV": {"zero-point": -0.1, "spin–orbit": 0.0}}, {"dissociative ionisation": "e⁻ + MnO3 → MnO2⁺ + O + 2 e⁻", "eV": {"ωB97M-V": 13.77, "PBE0-D3(BJ)": 13.81, "r²SCAN-D4": 14.58, "B2GP-PLYP-D3(BJ)": 18.13, "CCSD(T)": 14.14}, "agreement": "They agree on its sign, and span 4.36 eV (32% of ωB97M-V's).", "of_which_eV": {"zero-point": -0.08, "spin–orbit": 0.0}, "dissociation_energy_of_MnO3⁺_into_these_in_ωB97M-V_eV": 3.61}, {"dissociative ionisation": "e⁻ + MnO3 → MnO2 + O⁺ + 2 e⁻", "eV": {"ωB97M-V": 17.26, "PBE0-D3(BJ)": 17.32, "r²SCAN-D4": 18.17, "B2GP-PLYP-D3(BJ)": 20.04, "CCSD(T)": 17.62}, "agreement": "They agree on its sign, and span 2.78 eV (16% of ωB97M-V's).", "of_which_eV": {"zero-point": -0.1, "spin–orbit": 0.0}, "dissociation_energy_of_MnO3⁺_into_these_in_ωB97M-V_eV": 7.1}, {"dissociative attachment": "e⁻ + MnO3 → MnO2⁻ + O", "eV": {"ωB97M-V": 0.94, "PBE0-D3(BJ)": 1.06, "r²SCAN-D4": 2.34, "B2GP-PLYP-D3(BJ)": 3.96, "CCSD(T)": 1.87}, "agreement": "They agree on its sign, and span 3.02 eV (321% of ωB97M-V's).", "of_which_eV": {"zero-point": -0.12, "spin–orbit": 0.0}, "dissociation_energy_of_MnO3⁻_into_these_in_ωB97M-V_eV": 4.75}, {"dissociative attachment": "e⁻ + MnO3 → MnO2 + O⁻", "eV": {"ωB97M-V": 2.01, "PBE0-D3(BJ)": 2.13, "r²SCAN-D4": 2.99, "B2GP-PLYP-D3(BJ)": 5.01, "CCSD(T)": 2.73}, "agreement": "They agree on its sign, and span 3.00 eV (149% of ωB97M-V's).", "of_which_eV": {"zero-point": -0.1, "spin–orbit": 0.0}, "dissociation_energy_of_MnO3⁻_into_these_in_ωB97M-V_eV": 5.81}, {"ion pair": "e⁻ + MnO3 → MnO2⁺ + O⁻ + e⁻", "eV": {"ωB97M-V": 12.3, "PBE0-D3(BJ)": 12.44, "r²SCAN-D4": 13.09, "B2GP-PLYP-D3(BJ)": 16.76, "CCSD(T)": 12.74}, "agreement": "They agree on its sign, and span 4.46 eV (36% of ωB97M-V's).", "of_which_eV": {"zero-point": -0.08, "spin–orbit": 0.0}}]}], "notes": ["In ωB97M-V the lowest dissociative ionisation here is e⁻ + MnO3 → MnO2⁺ + O + 2 e⁻, at 13.77 eV. It's the lowest in the other methods too.", "In ωB97M-V the lowest dissociative attachment here is e⁻ + MnO3 → MnO2⁻ + O, at 0.94 eV. It's the lowest in the other methods too."]}, "structures": [{"species": "MnO3", "spin": "doublet", "⟨S²⟩_in_ωB97M-V": 0.85, "starts_relaxed": {"by the learned potential": 16, "by DFT": 5}, "in_ωB97X-D3(BJ)": {"parts": [{"part": "Mn", "count": 1, "Hirshfeld_charge_e": 0.65, "Hirshfeld_spin": 1.3}, {"part": "O", "count": 3, "distances_Å": {"Mn–O": 1.554}, "Hirshfeld_charge_e": -0.22, "Hirshfeld_spin": -0.1}], "angles_degrees": {"O–Mn–O": [120]}, "zero_point_energy_eV": 0.239, "harmonic_wavenumbers_cm⁻¹": "112 369 370 971 1019 1019", "atoms_Å": "Mn 0.000 0.000 0.000; O 0.355 -1.512 0.062; O -1.425 0.446 -0.430; O 1.070 1.065 0.369"}}, {"species": "MnO3⁺", "spin": "triplet", "⟨S²⟩_in_ωB97M-V": 3.5, "spins_relaxed": ["singlet", "triplet"], "starts_relaxed": {"by the learned potential": 36, "by DFT": 16}, "in_ωB97X-D3(BJ)": {"parts": [{"part": "Mn", "count": 1, "Hirshfeld_charge_e": 0.91, "Hirshfeld_spin": 3.45}, {"part": "O", "count": 2, "distances_Å": {"Mn–O": 1.942}, "Hirshfeld_charge_e": 0.12, "Hirshfeld_spin": -0.71}, {"part": "O", "count": 1, "distances_Å": {"Mn–O": 1.555}, "Hirshfeld_charge_e": -0.14, "Hirshfeld_spin": -0.02}], "angles_degrees": {"O–Mn–O": [38, 127]}, "zero_point_energy_eV": 0.2, "harmonic_wavenumbers_cm⁻¹": "103 163 253 427 878 1400", "atoms_Å": "Mn 0.000 0.000 0.000; O 1.573 -1.127 -0.161; O -1.009 0.364 -1.126; O 1.938 0.067 -0.103"}}, {"species": "MnO3⁻", "spin": "singlet", "spins_relaxed": ["singlet", "triplet"], "electronic_energies_of_other_low_spins_over_this_one_eV": {"triplet": {"ωB97M-V": 0.37, "PBE0-D3(BJ)": 0.1, "r²SCAN-D4": 0.25, "B2GP-PLYP-D3(BJ)": 2.47}}, "starts_relaxed": {"by the learned potential": 36, "by DFT": 14}, "in_ωB97X-D3(BJ)": {"parts": [{"part": "Mn", "count": 1, "Hirshfeld_charge_e": 0.24}, {"part": "O", "count": 3, "distances_Å": {"Mn–O": 1.582}, "Hirshfeld_charge_e": -0.41}], "angles_degrees": {"O–Mn–O": [120]}, "zero_point_energy_eV": 0.246, "harmonic_wavenumbers_cm⁻¹": "197 359 360 981 1034 1038", "atoms_Å": "Mn 0.000 0.000 0.000; O 0.338 -1.543 0.088; O -1.440 0.468 -0.461; O 1.100 1.074 0.373"}}], "notes_on_the_results": {"doubts": ["ωB97M-V is 1.32 eV from CCSD(T) for the adiabatic ionisation energy (and over 0.35 eV for 6 thresholds), so the main value is unsure.", "CCSD(T) is unsure, since its triples move it by 1.77 eV for the adiabatic ionisation energy (and over 0.6 eV for 5 thresholds).", "The double hybrid lies 4.25 eV outside the other functionals' range for the vertical ionisation energy (and over 0.6 eV for the anion's vertical detachment energy, the adiabatic ionisation energy and 6 thresholds). Either side may be wrong, as where one determinant describes a species badly.", "In the reference determinant of CCSD(T), MnO3 is a mixture of spins (⟨S²⟩ is 1.66, against 0.75 for a pure doublet), which makes CCSD(T) less sure.", "In ωB97M-V, MnO3⁺ is a mixture of spins (⟨S²⟩ is 3.50, against 2.00 for a pure triplet), and no energy is corrected for that.", "In the reference determinant of CCSD(T), MnO2 is a mixture of spins (⟨S²⟩ is 4.20, against 3.75 for a pure quartet), which makes CCSD(T) and B2GP-PLYP-D3(BJ) less sure.", "The methods disagree on the spin of MnO2⁺: the singlet is lower in B2GP-PLYP-D3(BJ), by up to 2.97 eV. The relaxed MnO2⁺ is taken as the triplet in every method.", "In the reference determinant of CCSD(T), MnO2⁺ is a mixture of spins (⟨S²⟩ is 2.47, against 2.00 for a pure triplet), which makes CCSD(T) and B2GP-PLYP-D3(BJ) less sure.", "In B2GP-PLYP-D3(BJ), MnO2⁺ slid away from the electronic state that it started in.", "In the reference determinant of CCSD(T), MnO3⁺ at the neutral's structure is a mixture of spins (⟨S²⟩ is 1.43, against 0.00 for a pure singlet), which makes CCSD(T) and B2GP-PLYP-D3(BJ) less sure.", "In B2GP-PLYP-D3(BJ), MnO3⁺ at the neutral's structure slid away from the electronic state that it started in.", "In ωB97M-V, MnO3 at the anion's structure is a mixture of spins (⟨S²⟩ is 0.96, against 0.75 for a pure doublet), and no energy is corrected for that."]}, "run_times": ["search over shapes, conformers and spins, with the learned potential OrbMol-v2, 2 runs (3 to 4 atoms): 12 to 17 s each on 4 vCPUs (AMD EPYC).", "ωB97X-D3(BJ) relaxations of a neutral species, with its vibrations, and its single points in four functionals and with spin–orbit coupling, and its ions at that structure, its Hartree–Fock orbitals and its dipole in small fields, in PySCF, 3 runs (1 to 4 atoms): 36 to 556 s each on 4 vCPUs (AMD EPYC).", "CCSD(T) in a quadruple-zeta basis, in PySCF, 6 runs (4 atoms): 77 to 430 s each on 16 vCPUs (AMD EPYC).", "search over the ions' shapes, conformers and spins, with the learned potential OrbMol-v2, 2 runs (3 to 4 atoms): 14 to 32 s each on 4 vCPUs (AMD EPYC).", "ωB97X-D3(BJ) relaxations of a cation, with its vibrations, and its single points in four functionals and with spin–orbit coupling, in PySCF, 3 runs (1 to 4 atoms): 7 to 620 s each on 4 vCPUs (AMD EPYC).", "ωB97X-D3(BJ) relaxations of an anion, with its vibrations, and its single points in four functionals and with spin–orbit coupling, in PySCF, 3 runs (1 to 4 atoms): 10 to 746 s each on 4 vCPUs (AMD EPYC).", "CCSD(T) in a quadruple-zeta basis, in PySCF, 6 runs (3 atoms): 96 to 161 s each on 8 vCPUs (AMD EPYC).", "CCSD(T) in a quadruple-zeta basis, in PySCF, 3 runs (1 atoms): 5 to 10 s each on 4 vCPUs (AMD EPYC).", "a repeat of two charges' ωB97M-V single points, for the orbital between them, in PySCF (4 atoms): 53 s on 4 vCPUs (AMD EPYC)."]}